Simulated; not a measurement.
{"formula": "TiS3", "space_group": "P2_1/m", "property": "relaxed structure and ground state", "method": {"name": "SCAN", "program": "VASP 6.6.1", "in_general": "The crystal is relaxed with density functional theory in VASP, a plane-wave PAW code, using SCAN, a meta-GGA functional, with spin. DFT starts from a learned potential's guess (PET-MAD or PET-OMat) where that lies near the starting structure, and from the starting structure too where the guess goes far. A few collinear magnetic orders are tried wherever a moment survives, and the relaxation keeps the starting symmetry unless such an order lowers it. All this is at 0 K, for perfectly ordered crystals, without zero-point energy, spin–orbit coupling, a Hubbard U or long-range dispersion forces. VASP gives the energies, forces and stresses, and our own optimiser moves the atoms and the cell, with the stress corrected for the finite cutoff."}, "values": {"volume_Å3_per_atom": 19.14, "density_g_per_cm3": 3.12, "formation_energy_eV_per_atom": -1.136, "band_gap_eV": 0.48, "least_direct_gap_eV": 0.48, "magnetic_order": "none"}, "structure": {"cell": {"a": 5.025, "b": 3.409, "c": 9.019, "beta": 97.64}, "sites": [["Ti", "2e", 0.2147, 0.25, 0.351], ["S", "2e", 0.0283, 0.25, 0.8159], ["S", "2e", 0.6235, 0.25, 0.8168], ["S", "2e", 0.7377, 0.25, 0.4515]], "relaxed_in": "SCAN", "starting_structure": "a measured one from the Crystallography Open Database", "before_relaxation": {"space_group": "P2_1/m", "cell": {"a": 4.948, "b": 3.379, "c": 8.748, "beta": 97.62}, "sites": [["Ti", "2e", 0.2128, 0.25, 0.349], ["S", "2e", 0.0386, 0.25, 0.8236], ["S", "2e", 0.6117, 0.25, 0.827], ["S", "2e", 0.7399, 0.25, 0.4486]]}}, "measured": ["Measured at 293 K: a = 4.948 Å, b = 3.379 Å, c = 8.748 Å and β = 97.62° (Lipatov et al., Nanoscale, 2015; COD 1520546). The relaxed volume is 5.6% larger. In the measured cell, the relaxed fractional coordinates put every atom within 0.12 Å of its measured place. One S atom's nearest S in the measured crystal lies at 2.12 Å, and in the relaxed one those two lie 2.04 Å apart. Either the calculation or the measurement may be at fault, since published coordinates are often much less sure than the cell."], "notes_on_the_results": {"notes": ["Relaxed TiS₃: space group P2_1/m, 8 atoms in the primitive cell, 19.14 Å³ per atom, 3.12 g/cm³", "Neighbours: Ti has 8 S at 2.45 to 2.67 Å. S1 has 1 S at 2.04 Å and 2 Ti at 2.49 Å. S2 has 1 S at 2.04 Å and 2 Ti at 2.49 Å. S3 has 4 Ti (2 at 2.45, 1 at 2.66 and 1 at 2.67 Å). The shortest Ti–Ti distance is 3.41 Å.", "The strongest bonds, judged by their lengths, form layers, and the shortest contact between those is S–S at 3.78 Å.", "Formation energy: −1.136 eV per atom, from ω-Ti (space group P6/mmm, ferrimagnetic in SCAN, unlike the real metal; SCAN puts this form 27 meV per atom lower than hcp Ti) and orthorhombic S₈ (space group Fddd).", "Magnetism: no moments. No lower state came from starting with parallel or opposed spins.", "Band gap (SCAN): 0.48 eV, direct, at the zone-boundary point k = (0, 0, 0.5). The valence bands are as high at Γ, to within 0.01 eV. Here k is in the reciprocal axes of the conventional cell."]}, "run_times": {"this_calculation": ["VASP, SCAN single point, 4 runs (8 atoms): from 56 s (60 k-points, light settings) to 2.0 min (144 k-points) on 4 vCPUs, summing to 6.1 min.", "The learned potential PET-OMat, finite-difference Hessian to precondition DFT's relaxation, 2 runs (8 atoms): 11 to 12 s each on 4 vCPUs.", "VASP, SCAN relaxation, 2 runs (8 atoms): 4.5 min (140 k-points, 8 steps) and 6.0 min (72 k-points, 10 steps) on 16 vCPUs.", "VASP, SCAN single point with band energies (8 atoms, 140 k-points, bands at 276 k-points): 6.0 min on 16 vCPUs (Intel Xeon).", "Together these used 4.8 vCPU-hours."]}}